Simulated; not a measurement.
{"film": "amorphous In–Ga–Zn oxide (In:Ga:Zn = 2:1:1)", "defect": "one N in place of an O", "method": "Plane-wave PAW DFT in our DFT code, at the one k-point (¼, ¼, ¼) and at the film's own fixed lattice. r²SCAN found the structures, with the middle of a smooth cutoff at 330 eV in the searches and then at 540 eV. HSE06, DD-PBE0 and HISS are single points at those structures, at 510 eV. DD-PBE0 has 1/ε∞ = 0.267 of exact exchange, by the film's calculated ε∞, and HISS is a double range-separated hybrid. An even number of electrons was relaxed without spin, and then tested for a lower magnetic state in r²SCAN, but not in the hybrids. \"HSE06, relaxed\" is no single point, but has each structure converged again in HSE06. At each charge DFT relaxed starting structures about the site. Where a first round of those gave a form of the wanted sort, with an even number of electrons, a learned potential proposed more. The lowest form of that sort was taken, which needn't be the lowest in the cell. Where hops were searched, it then settled, step by step, into any lower minimum that it reaches with its charge kept, either over less than 0.2 eV or, if that minimum is no hop away, by a way no higher than its lowest hop. The film wasn't annealed about it. At −1 it's the ion N³⁻ at the chosen O's site, or within 2.5 Å of it. At 0 that N has one hole, and at +1 it's bonded to a neighbouring O, wherever the two then lie. A lone N with two holes, or one that is bonded to several O, wasn't searched. A single hole counts as trapped if two atoms have at least 0.45 of its spin in r²SCAN, by Hirshfeld's moments. r²SCAN tends to spread a hole, and to distort the film too little about it. It may find none where a hybrid would, and the hybrids' single points may bind one too weakly. That, or a missed form, would make the correlation energy U too low. A formation energy has the Fermi level at the same method's conduction edge, counts N from ½N₂ and O from ½O₂ at rest, and has Kumagai and Oba's correction for a charge's images. A level (q/q′) is the Fermi level at which those charges' lowest forms tie. Unless they say otherwise, levels are counted from the same method's conduction edge in the perfect cell, with its atoms at rest, so a positive one is in the band. The valence edge is that cell's highest filled level, and a level under it means that the holes would rather be in the band. Two charges' forms may lie at different places, and what is calculated from both then includes the energy of that move. A site that has no such form, as one that traps nothing, has no value. Two sites that lead to one form count once. Each quantity is over the sites that have it in all the methods shown, if there are at least four, and a method that lacks over a fifth of its sites isn't shown. Any groups are by the metals about the defect's anion, or for a level or a filling about the O that was taken out.", "film's_making": "The film is modelled by 8 cubic, periodic and stoichiometric cells of 171 atoms, with no surface and no hydrogen of their own. A learned potential cooled each from a melt, at 10 K/ps from 1,900 to 700 K, at no pressure. r²SCAN relaxed the cells to zero pressure, though a cube keeps a shear stress of about 1 GPa, and aged them: it put a vacancy (neutral, and +2) or a proton at each O, or a hydride beside each metal atom, relaxed, undid that and relaxed again, and kept any form that was over 0.04 eV lower with no O–O or metal–metal bond. A wider search can still find lower ones. A sputtered or ALD film isn't made so, and its structure may differ.", "known_errors": {"levels": "At 30 sites of ten such defects in three compositions, r²SCAN's search was repeated with up to twice the starts and other random shakes. Of their 55 forms, 51 kept their energy within 0.05 eV. The other four differed by 0.3 to 0.5 eV (20 to 35% of r²SCAN's mean gap), two each way, so a search can miss a lower form. In cells four times as large, relaxed again in r²SCAN at the lower cutoff and with no new search, 55 formation energies moved by 0.13 eV, and 39 levels by 0.12 (root mean squares; both about 9% of that gap). Those of charged added O, of two holes and of two trapped electrons moved by up to 0.5. At the same structures, 16 r²SCAN levels differed in VASP by 0.04 eV, and 47 formation energies by 0.08 (root mean squares; 3 and 6% of that gap). From each method's conduction edge, 27 two-electron levels of added O, and of N, F or Cl in an O's place, lay on average 0.60 eV higher in r²SCAN than in the RPA with G₀W₀'s edge, and 0.42 higher in HSE06 (20 and 14% of G₀W₀'s gap). DD-PBE0's and HISS's differed from the RPA's by 2 and 4% of it (root mean squares)."}, "lab_check": {"levels": "No energy or level of this defect in an amorphous film was compared with a measurement, so those and their trends with composition are unchecked. In crystals, the enthalpies of making Zn₃N₂, GaN and InN from their metals' oxides and N₂, with O₂ given off, were compared with measured ones, at 298 K and with r²SCAN's harmonic modes. HSE06's were 8% too low (0.39 eV for each N; a root mean square), which misses our bar of 0.2 eV, DD-PBE0's 8%, r²SCAN's 6% and HISS's 3%. HSE06's changes between metals were off by 22% of the measured changes, within our bar of 50%. In crystalline ZnO, the (0/−1) level's depth under the conduction edge was compared with a measured optical threshold. HSE06's was 45% too shallow (0.95 eV), which misses our bar of 0.3 eV, r²SCAN's 72%, DD-PBE0's 30% and HISS's 27%, though a threshold can overstate a level's depth. There HSE06 puts most of the neutral form's hole on N, as is observed. The level's change between oxides is unchecked. HSE06's gap of amorphous InGaZnO₄ is 21% under measured ones, and DD-PBE0's and HISS's are 8 to 9% over."}, "density_g/cm³": 6.1, "sites": "16 in 8 cells, each an O that was chosen at random, apart from its cell's others", "of_which_are_in_a_lower_form_of_their_cell,_to_which_the_defect_led,_and_needn't_be_typical": 1, "mean_gap_eV": {"r²SCAN": 1.25, "HSE06": 2.33, "DD-PBE0": 3.18, "HISS": 3.25, "HSE06, relaxed": 2.39}, "sites_with_a_form_from_r²SCAN's_search,_by_charge": {"+1": 16, "0": 16, "−1": 16}, "sites_with_both_even_charges,_by_the_stablest_at_the_conduction_edge": {"r²SCAN": {"−1": 14, "0": 2}, "HSE06": {"−1": 16}, "DD-PBE0": {"−1": 16}, "HISS": {"−1": 16}, "HSE06, relaxed": {"−1": 15}}, "the level (+1/−1) from the conduction edge, in eV": {"sites": 15, "mean": {"r²SCAN": -0.59, "HSE06": -0.75, "DD-PBE0": -1.12, "HISS": -1.15, "HSE06, relaxed": -0.78}, "standard_deviation": {"r²SCAN": 0.22, "HSE06": 0.24, "DD-PBE0": 0.24, "HISS": 0.28, "HSE06, relaxed": 0.23}, "least": {"r²SCAN": -0.98, "HSE06": -1.21, "DD-PBE0": -1.59, "HISS": -1.73, "HSE06, relaxed": -1.23}, "most": {"r²SCAN": -0.16, "HSE06": -0.31, "DD-PBE0": -0.68, "HISS": -0.66, "HSE06, relaxed": -0.33}}, "the level (+1/0) from the conduction edge, in eV": {"sites": 15, "mean": {"r²SCAN": -0.71, "HSE06": -0.7, "DD-PBE0": -1.09, "HISS": -1.23, "HSE06, relaxed": -0.74}, "standard_deviation": {"r²SCAN": 0.38, "HSE06": 0.41, "DD-PBE0": 0.42, "HISS": 0.48, "HSE06, relaxed": 0.4}, "least": {"r²SCAN": -1.41, "HSE06": -1.45, "DD-PBE0": -1.85, "HISS": -2.11, "HSE06, relaxed": -1.46}, "most": {"r²SCAN": -0.16, "HSE06": -0.11, "DD-PBE0": -0.47, "HISS": -0.41, "HSE06, relaxed": -0.16}}, "the level (0/−1) from the conduction edge, in eV": {"sites": 16, "mean": {"r²SCAN": -0.49, "HSE06": -0.82, "DD-PBE0": -1.18, "HISS": -1.11, "HSE06, relaxed": -0.85}, "standard_deviation": {"r²SCAN": 0.29, "HSE06": 0.37, "DD-PBE0": 0.38, "HISS": 0.48, "HSE06, relaxed": 0.35}, "least": {"r²SCAN": -0.94, "HSE06": -1.48, "DD-PBE0": -1.88, "HISS": -2.03, "HSE06, relaxed": -1.44}, "most": {"r²SCAN": 0.16, "HSE06": -0.06, "DD-PBE0": -0.39, "HISS": -0.14, "HSE06, relaxed": -0.09}, "HSE06's_mean_by_the_metals": {"In2Zn2": "-0.93 at 3 sites", "In3Zn": "-1.06 at 3 sites"}}, "the level (+1/−1) over the valence edge, in eV": {"sites": 15, "mean": {"r²SCAN": 0.66, "HSE06": 1.58, "DD-PBE0": 2.06, "HISS": 2.1, "HSE06, relaxed": 1.61}, "standard_deviation": {"r²SCAN": 0.22, "HSE06": 0.25, "DD-PBE0": 0.25, "HISS": 0.3, "HSE06, relaxed": 0.24}, "least": {"r²SCAN": 0.28, "HSE06": 1.14, "DD-PBE0": 1.61, "HISS": 1.52, "HSE06, relaxed": 1.17}, "most": {"r²SCAN": 1.1, "HSE06": 2.03, "DD-PBE0": 2.52, "HISS": 2.63, "HSE06, relaxed": 2.06}}, "the level (+1/0) over the valence edge, in eV": {"sites": 15, "mean": {"r²SCAN": 0.54, "HSE06": 1.62, "DD-PBE0": 2.1, "HISS": 2.03, "HSE06, relaxed": 1.65}, "standard_deviation": {"r²SCAN": 0.37, "HSE06": 0.4, "DD-PBE0": 0.41, "HISS": 0.48, "HSE06, relaxed": 0.4}, "least": {"r²SCAN": -0.18, "HSE06": 0.81, "DD-PBE0": 1.27, "HISS": 1.1, "HSE06, relaxed": 0.85}, "most": {"r²SCAN": 1.08, "HSE06": 2.28, "DD-PBE0": 2.77, "HISS": 2.95, "HSE06, relaxed": 2.28}}, "the level (0/−1) over the valence edge, in eV": {"sites": 16, "mean": {"r²SCAN": 0.76, "HSE06": 1.5, "DD-PBE0": 2.0, "HISS": 2.14, "HSE06, relaxed": 1.54}, "standard_deviation": {"r²SCAN": 0.3, "HSE06": 0.39, "DD-PBE0": 0.41, "HISS": 0.5, "HSE06, relaxed": 0.36}, "least": {"r²SCAN": 0.24, "HSE06": 0.76, "DD-PBE0": 1.22, "HISS": 1.13, "HSE06, relaxed": 0.89}, "most": {"r²SCAN": 1.42, "HSE06": 2.29, "DD-PBE0": 2.81, "HISS": 3.11, "HSE06, relaxed": 2.3}, "HSE06's_mean_by_the_metals": {"In2Zn2": "1.41 at 3 sites", "In3Zn": "1.26 at 3 sites"}}, "the correlation energy U, which is the second electron's level less the first's, in eV": {"sites": 15, "mean": {"r²SCAN": 0.23, "HSE06": -0.09, "DD-PBE0": -0.06, "HISS": 0.15, "HSE06, relaxed": -0.09}, "standard_deviation": {"r²SCAN": 0.52, "HSE06": 0.62, "DD-PBE0": 0.64, "HISS": 0.77, "HSE06, relaxed": 0.59}, "least": {"r²SCAN": -0.49, "HSE06": -1.06, "DD-PBE0": -1.1, "HISS": -1.19, "HSE06, relaxed": -0.95}, "most": {"r²SCAN": 1.08, "HSE06": 0.94, "DD-PBE0": 1.0, "HISS": 1.39, "HSE06, relaxed": 0.94}}, "the formation energy at charge +1, in eV": {"sites": 15, "mean": {"r²SCAN": 5.35, "HSE06": 5.46, "DD-PBE0": 5.86, "HISS": 6.11, "HSE06, relaxed": 5.5}, "standard_deviation": {"r²SCAN": 0.38, "HSE06": 0.42, "DD-PBE0": 0.43, "HISS": 0.49, "HSE06, relaxed": 0.41}, "least": {"r²SCAN": 4.72, "HSE06": 4.71, "DD-PBE0": 5.07, "HISS": 5.07, "HSE06, relaxed": 4.78}, "most": {"r²SCAN": 6.17, "HSE06": 6.38, "DD-PBE0": 6.81, "HISS": 7.21, "HSE06, relaxed": 6.38}}, "the formation energy at charge 0, in eV": {"sites": 16, "mean": {"r²SCAN": 4.67, "HSE06": 4.78, "DD-PBE0": 4.8, "HISS": 4.91, "HSE06, relaxed": 4.77}, "standard_deviation": {"r²SCAN": 0.18, "HSE06": 0.22, "DD-PBE0": 0.23, "HISS": 0.28, "HSE06, relaxed": 0.21}, "least": {"r²SCAN": 4.32, "HSE06": 4.37, "DD-PBE0": 4.37, "HISS": 4.42, "HSE06, relaxed": 4.37}, "most": {"r²SCAN": 4.95, "HSE06": 5.12, "DD-PBE0": 5.15, "HISS": 5.38, "HSE06, relaxed": 5.09}, "HSE06's_mean_by_the_metals": {"In2Zn2": "4.84 at 3 sites", "In3Zn": "5.06 at 3 sites"}}, "the formation energy at charge −1, in eV": {"sites": 16, "mean": {"r²SCAN": 4.17, "HSE06": 3.96, "DD-PBE0": 3.62, "HISS": 3.79, "HSE06, relaxed": 3.92}, "standard_deviation": {"r²SCAN": 0.25, "HSE06": 0.26, "DD-PBE0": 0.27, "HISS": 0.31, "HSE06, relaxed": 0.26}, "least": {"r²SCAN": 3.81, "HSE06": 3.59, "DD-PBE0": 3.24, "HISS": 3.24, "HSE06, relaxed": 3.56}, "most": {"r²SCAN": 4.77, "HSE06": 4.62, "DD-PBE0": 4.28, "HISS": 4.57, "HSE06, relaxed": 4.58}, "HSE06's_mean_by_the_metals": {"In2Zn2": "3.91 at 3 sites", "In3Zn": "4.01 at 3 sites"}}, "the energy of filling the same site's vacancy from ½N₂, from charge 0 to −1, with electrons at the conduction edge, in eV": {"sites": 15, "mean": {"r²SCAN": 0.5, "HSE06": 0.48, "DD-PBE0": 0.08, "HISS": -0.16, "HSE06, relaxed": 0.43}, "standard_deviation": {"r²SCAN": 0.55, "HSE06": 0.55, "DD-PBE0": 0.56, "HISS": 0.59, "HSE06, relaxed": 0.55}, "least": {"r²SCAN": -0.39, "HSE06": -0.5, "DD-PBE0": -0.91, "HISS": -1.32, "HSE06, relaxed": -0.52}, "most": {"r²SCAN": 1.75, "HSE06": 1.7, "DD-PBE0": 1.3, "HISS": 1.07, "HSE06, relaxed": 1.65}}, "the energy of filling the same site's vacancy from ½N₂, from charge +2 to −1, with electrons at the conduction edge, in eV": {"sites": 15, "mean": {"r²SCAN": 0.82, "HSE06": 0.39, "DD-PBE0": -0.73, "HISS": -0.91, "HSE06, relaxed": 0.28}, "standard_deviation": {"r²SCAN": 0.6, "HSE06": 0.65, "DD-PBE0": 0.67, "HISS": 0.76, "HSE06, relaxed": 0.64}, "least": {"r²SCAN": -0.13, "HSE06": -0.71, "DD-PBE0": -1.86, "HISS": -2.26, "HSE06, relaxed": -0.79}, "most": {"r²SCAN": 1.57, "HSE06": 1.18, "DD-PBE0": 0.08, "HISS": 0.01, "HSE06, relaxed": 1.07}}}